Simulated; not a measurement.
{"formula": "CdF2", "space_group": "Fm-3m", "property": "large polarons", "method": {"name": "r²SCAN, by Fröhlich's model and Feynman's solution of it, from the band masses, the Born charges and the vibrations at Γ", "program": "our DFT code", "known_error": "In our tests on six simple semiconductors and halides, the electrons' coupling lay within 20% of the value that follows from measurements in five (listed by Devreese, arXiv:cond-mat/0004497) and was half of it in CuCl (whose measured phonon we took from memory), and holes, edges of d or f bands and compounds of Pb, Bi or Po weren't tested."}, "notes": ["Masses are in electron masses, at the polar phonons' energy from each band edge, and α is the Fröhlich coupling. The model leaves out short-range forces, which can trap a carrier whatever its α.", "The remaining notes are on the crystal's structure and ground state.", "The gap of a halide in r²SCAN is typically 25 to 35% too narrow, by our tests."], "structure": {"cell": {"a": 5.389}, "sites": [["Cd", "4a", 0, 0, 0], ["F", "8c", 0.25, 0.25, 0.25]], "relaxed_in": "r²SCAN", "starting_structure": "a measured one from the Crystallography Open Database"}, "values": {"electron_frohlich_coupling": 2.69, "electron_polaron_binding_meV": 134, "electron_polaron_mass_m_e": 0.7, "hole_frohlich_coupling": 7.29, "hole_polaron_binding_meV": null, "hole_polaron_mass_m_e": null, "mean_longitudinal_polar_phonon_meV": 48}, "ground_state": {"method": "r²SCAN", "program": "our DFT code", "energy_above_hull_meV_per_atom": 0, "magnetic_order": "none"}, "notes_on_the_results": {"notes": ["ε∞ is 2.65 and ε₀ is 7.90, and 1/ε∞ − 1/ε₀, as a mean over directions, is 0.251. The longitudinal polar modes that screen most lie at about 48 meV.", "Electrons, at Γ: the conductivity mass is 0.40, and α uses ⟨√m⟩² = 0.40. Summed over the polar modes, α is 2.69, and with a mean phonon of 48 meV the length √(ħ/2mω) is 14.0 Å. The polaron is bound by 134 meV, and its mass is 0.70.", "Holes, at W: the conductivity mass is 2.7, and α uses ⟨√m⟩² = 3.0. Summed over the polar modes, α is 7.29, and with a mean phonon of 48 meV the length √(ħ/2mω) is 5.2 Å. The polaron is bound by 411 meV, and its mass is 81. By direction and band, the masses run from about 2.1 to 7.2 or more, so one mass stands for them only roughly. The polaron's binding and mass count as no value, since so strongly coupled a carrier may well trap itself and hop, which a large polaron's model doesn't describe.", "The remaining notes are on the crystal's structure and ground state.", "Only estimates put some other structures of this formula higher, so one may still be lower. They rest on stored DFT results in our DFT code's r²SCAN+rVV10 and VASP's r²SCAN+D4, shifted by a fit to the scale of our DFT code's r²SCAN. Only the shift depends on structures that a learned potential relaxed."]}, "run_times": {"this_property": ["Our DFT code, r²SCAN DFPT Γ-point phonons, permittivity and Born charges with their ground state (3 atoms, 6×6×6 k-mesh, further k-points of its own for the field's response): 11 s on 4 vCPUs (AMD EPYC).", "Our DFT code, r²SCAN single point with band energies, 2 runs (3 atoms, 6×6×6 k-mesh): 4 s (bands at 49 k-points) and 5 s (bands at 56 k-points) on 4 vCPUs (AMD EPYC).", "Together these used 80 vCPU-seconds."]}}